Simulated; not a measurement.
{"formula": "C3H8N2S2", "space_group": "P2_1/c", "property": "spin–orbit splittings at the band edges", "method": {"name": "r²SCAN with spin–orbit coupling", "program": "dft", "known_error": "In our tests on 11 semiconductors with no atom heavier than tellurium, r²SCAN's split-off energies were typically 5% under the measured ones (in Carrier and Wei, arXiv:cond-mat/0403409), while its gaps are usually too narrow, and its spin splittings have had only one test against measurement (Sakano et al., arXiv:1205.3005)."}, "notes": ["The bands, and so the gap, were made self-consistent with spin–orbit coupling, with no atom moved.", "The crystal has an inversion, which with time reversal keeps every level twofold, so no band's spins are split.", "Coordinates of k are in the reciprocal axes of the conventional cell.", "The remaining notes are on the crystal's structure and ground state.", "In a crystal of molecules, the gap in r²SCAN+rVV10 was typically 35 to 45% narrower than by G₀W₀ in our tests."], "structure": {"cell": {"a": 6.983, "b": 10.121, "c": 8.439, "beta": 91.81}, "sites": [["C", "4e", 0.1187, 0.1198, 0.3676], ["C", "4e", 0.1531, 0.6341, 0.3314], ["C", "4e", 0.3259, 0.1057, 0.3228], ["H", "4e", 0.0113, 0.215, 0.7451], ["H", "4e", 0.0579, 0.0229, 0.391], ["H", "4e", 0.1134, 0.1786, 0.4761], ["H", "4e", 0.2742, 0.0218, 0.0949], ["H", "4e", 0.3067, 0.5887, 0.7445], ["H", "4e", 0.3854, 0.1974, 0.2776], ["H", "4e", 0.4119, 0.076, 0.427], ["H", "4e", 0.4931, 0.5077, 0.6734], ["N", "4e", 0, 0.6845, 0.2532], ["N", "4e", 0.3488, 0.0021, 0.2005], ["S", "4e", 0.1944, 0.0335, 0.8289], ["S", "4e", 0.3006, 0.7405, 0.4343]], "relaxed_in": "r²SCAN+rVV10", "starting_structure": "a measured one from the Crystallography Open Database"}, "values": {"r²SCAN_gap_without_the_coupling_eV": 3.02, "r²SCAN_gap_with_the_coupling_eV": 3.02, "valence_top_at": "near k = (0, 0.5, 0.17)", "conduction_bottom_at": "zone-boundary point k = (0.5, 0, 0)", "valence_spin_splitting_meV": 0, "valence_spin_splitting_coefficient_α_eV_Å": 0, "conduction_spin_splitting_meV": 0, "conduction_spin_splitting_coefficient_α_eV_Å": 0}, "ground_state": {"method": "r²SCAN+rVV10", "program": "dft", "energy_above_hull_meV_per_atom": 107, "magnetic_order": "none"}, "notes_on_the_results": {"notes": ["Without the coupling, neither edge is a threefold level that lies clear of the other bands, so no split-off energy is given."]}, "run_times": {"this_property": ["r²SCAN single point, 2 runs (60 atoms): 6 s (16 k-points) and 17 s (72 k-points) on 16 vCPUs (AMD EPYC).", "r²SCAN single point with band energies, 2 runs (60 atoms, 16 k-points): 16 s (bands at 43 k-points) and 23 s (bands at 70 k-points) on 16 vCPUs (AMD EPYC).", "r²SCAN+SOC single point with band energies (60 atoms, 16 k-points, with a search for the band edges over many further k-points): 28 s on 16 vCPUs (AMD EPYC).", "Together these used 24 vCPU-minutes."]}}